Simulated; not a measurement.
{"formula": "Ba3GeS5", "space_group": "Pnma", "property": "relaxed structure and ground state", "method": {"name": "AM05", "program": "VASP 6.6.1", "in_general": "The crystal is relaxed with density functional theory in VASP, a plane-wave PAW code, using AM05, a GGA functional, with spin. DFT starts from a learned potential's guess (PET-MAD or PET-OMat) where that lies near the starting structure, and from the starting structure too where the guess goes far. A few collinear magnetic orders are tried wherever a moment survives, and the relaxation keeps the starting symmetry unless such an order lowers it. All this is at 0 K, for perfectly ordered crystals, without zero-point energy, spin–orbit coupling, a Hubbard U or long-range dispersion forces. VASP gives the energies, forces and stresses, and our own optimiser moves the atoms and the cell, with the stress corrected for the finite cutoff."}, "structure": {"cell": {"a": 11.97, "b": 9.524, "c": 8.588}, "sites": [["Ba", "4c", 0.0182, 0.25, 0.1139], ["Ba", "8d", 0.1831, 0.0184, 0.5759], ["Ge", "4c", 0.4009, 0.25, 0.8049], ["S", "4c", 0.2182, 0.25, 0.8485], ["S", "4c", 0.2649, 0.25, 0.3175], ["S", "4c", 0.5003, 0.25, 0.0197], ["S", "8d", 0.0555, 0.559, 0.1772]], "relaxed_in": "AM05", "starting_structure": "a measured one from the Crystallography Open Database", "before_relaxation": {"space_group": "Pnma", "cell": {"a": 12.053, "b": 9.55, "c": 8.598}, "sites": [["Ba", "4c", 0.0215, 0.25, 0.1114], ["Ba", "8d", 0.1808, 0.0182, 0.5771], ["Ge", "4c", 0.4008, 0.25, 0.805], ["S", "4c", 0.2196, 0.25, 0.851], ["S", "4c", 0.2664, 0.25, 0.3186], ["S", "4c", 0.4972, 0.25, 0.0214], ["S", "8d", 0.0571, 0.5592, 0.1806]]}}, "values": {"volume_Å3_per_atom": 27.19, "density_g_per_cm3": 4.38, "band_gap_eV": 2.12, "least_direct_gap_eV": 2.22, "magnetic_order": "none"}, "measured": ["Measured at an unlisted temperature: a = 12.053 Å, b = 9.550 Å and c = 8.598 Å (Pan et al., Journal of Solid State Chemistry, 2014; COD 1562237). The relaxed volume is 1.1% smaller. In the measured cell, the relaxed fractional coordinates put every atom within 0.05 Å of its measured place."], "notes_on_the_results": {"notes": ["Relaxed Ba₃GeS₅: space group Pnma, 36 atoms in the primitive cell, 27.19 Å³ per atom, 4.38 g/cm³", "Neighbours: Ba1 has 8 S at 3.03 to 3.43 Å [distorted BaS₈ triangular dodecahedron]. Ba2 has 9 S at 3.21 to 3.82 Å and 1 Ge at 3.60 Å. Ge has 4 S (2 at 2.19, 1 at 2.20 and 1 at 2.22 Å) [GeS₄ tetrahedron, angles 107 to 113°]. S1 and S3 have 1 Ge at 2.20 to 2.22 Å and 5 Ba at 3.15 to 3.43 Å. S2 has 6 Ba at 3.09 to 3.43 Å. S4 has 1 Ge at 2.19 Å and 5 Ba at 3.03 to 3.82 Å.", "Elemental S couldn't be calculated in AM05, so there is no formation energy.", "Magnetism: no moments survive from a start with parallel spins.", "Band gap (AM05): 2.12 eV, indirect, from Γ to a point near k = (0, 0, 0.42). The least direct gap is 2.22 eV, at a point near k = (0, 0, 0.29). Here k is in the reciprocal axes of the conventional cell."]}, "run_times": {"this_calculation": ["The learned potential PET-MAD, first guess at the structure, which DFT may not use (36 atoms): 13 s on 4 vCPUs (AMD EPYC).", "VASP, AM05 single point, 2 runs (36 atoms): 2.7 min (8 k-points, spin-polarised, light settings) and 3.8 min (24 k-points) on 32 vCPUs (AMD EPYC).", "The learned potential PET-OMat, finite-difference Hessian to precondition DFT's relaxation (36 atoms): 16 s on 4 vCPUs (AMD EPYC).", "VASP, AM05 relaxation (36 atoms, 8 k-points, 4 steps): 6.4 min on 32 vCPUs (AMD EPYC).", "VASP, AM05 single point with band energies (36 atoms, 12 k-points, bands at 70 k-points): 26 min on 32 vCPUs (Intel Xeon).", "Together these used 21 vCPU-hours."]}}